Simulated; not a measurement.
{"material": "Tl(0001) on LiTaO₃(10−10) (lithium niobate structure)", "family": "metal films on oxides and halides", "design": {"metal": "Tl(0001)", "substrate": "LiTaO3(10-10)"}, "interface": "Tl(0001) on LiTaO₃(10−10) (lithium niobate structure)", "metal_structure": "hcp", "model": "A clean film on a clean face, at 0 K. It is strained to a common cell with at least six of its atoms to a layer, and never to a smaller one or a multiple of that, even where the two lattices match, so it usually meets the face at many different sites. The work of adhesion is the work to part them, or twice the metal's surface energy if that is less. The contact angle follows from it by the Young–Dupré equation.", "method": "r²SCAN+rVV10 with PAW at 450 eV, in the DFT code. The learned potential PET-MAD searched for the face's reconstruction and the film's placing, and DFT relaxed the lowest that it found, with the ceramic's lower half held and the film's outer layers rigid. There is no dipole correction. Each material's crystal and surface energy, and an insulator's band edges, were calculated once beforehand, and aren't among this design's timed runs.", "check_against_measurements": {"summary": "The work of adhesion was compared with published wetting, mostly read at second hand (Harding 1970, Ogino 1973, Li 1992, Gladkikh 2015, and others). Nearly all is of liquid drops, whose works were divided by 0.78, the median ratio of the liquids' measured tensions to the calculated surface energies. On 46 pairs, changes were 0.73 J/m² off, against 0.84 for predicting none, but changes of substrate alone were no better than predicting none, and Fe, Co and Ni on silica came out about 1 J/m² too low. So the least change is supported only for a change of metal. A single contact angle, fitted to all pairs, does better, at 0.60. Pairs that reacted in the laboratory were left out, though some are allowed here, such as Ti on MgO. The angle was not scored, and the height and the barrier are unchecked. Three pairs that were found later, on Y₂O₃ and BaTiO₃, were missed by 0.4 to 0.6 J/m², and leave those figures nearly as they are. Only 16 of the listed crystals were compared, so the rest are unchecked, as are films of Sb, Bi and compounds.", "properties": {"work of adhesion": {"bar": "missed, with an error in a change of 0.73 J/m² where at most 0.45 was allowed, and 73% of signs right where 80% were needed", "least_change_taken_as_resolved": "0.8 J/m²"}}, "failed": {"a work of adhesion's change between two substrates": "an error in a change of 0.68 J/m², against a bar of 0.45 and 0.60 for predicting no change"}}, "known_limit": "The work to part is the strained film's, while the metal's surface energy is the unstrained one. The contact angle, the cap on the work of adhesion and any interface energy therefore mix the two, and may be biased where the strain changes the film's area by over 5%, as it does in this cell. The size of that bias wasn't calculated.", "warnings": ["To fit the cell, the film is strained by over 7% in one direction, far more than a thick film would hold. The work to part is that strained film's, while the metal's surface energy, which sets the contact angle and caps the work of adhesion, is the unstrained one.", "There is no Hubbard U, and no spin unless the metal is a magnet, so electrons that pass to the oxide's cations are poorly described."], "work_of_adhesion_J_per_m2": 0.41, "work_to_part_J_per_m2": 0.41, "work_to_part_before_sides_relax_J_per_m2": 0.61, "work_to_part_by_PET_MAD_J_per_m2": 0.26, "given_back_as_sides_relax_J_per_m2": {"film": 0.03, "ceramic": 0.17}, "contact_angle_degrees": 97, "metal_surface_energy_J_per_m2": 0.47, "ceramic_surface_energy_mean_of_both_faces_J_per_m2": 1.66, "first_layer_above_highest_ceramic_atom_angstrom": 2.03, "first_layer_to_nearest_ceramic_atom": {"Tl–O": {"least_angstrom": 2.78, "mean_angstrom": 3.06, "film_atoms": 15, "film_atoms_near_the_least": 8, "near_means_within_angstrom": 0.35}, "Tl–Li": {"least_angstrom": 3.12, "mean_angstrom": 3.81, "film_atoms": 15, "film_atoms_near_the_least": 4, "near_means_within_angstrom": 0.35}, "Tl–Ta": {"least_angstrom": 3.11, "mean_angstrom": 4.04, "film_atoms": 15, "film_atoms_near_the_least": 2, "near_means_within_angstrom": 0.35}}, "in_the_top_angstrom_of_a_cell_of_the_bare_face": "4 O and 2 Li", "area_angstrom2": 140.8, "film_principal_strains": [-0.0225, -0.089], "angle_as_laid_between_film_shortest_in_plane_bond_and_face_shortest_repeat_degrees": 0.0, "k_mesh": [3, 2, 1], "electron_barrier_with_HSE06_edges_eV": 1.14, "ceramic_HSE06_gap_on_its_mesh_eV": 5.48, "barrier_range_over_the_middle_atoms_eV": 1.14, "barrier_definition": "The bulk's HSE06 conduction edge, lined up on the electrostatic potential at the slab's middle atoms, less the slab's r²SCAN+rVV10 Fermi level. The range is the span of those atoms' line-ups. That span is between single sites of a thin, relaxed slab, and isn't the mean's error. In 173 test designs the innermost atoms alone moved the mean by at most about 0.25 eV.", "bulk_HSE06_and_r2SCAN_edges_seconds_on_16_CPUs": 25, "crystals": ["LiTaO₃ is indexed in R3c, with a = 5.116 Å, c = 13.763 Å, as DFT relaxed it. It started from the Crystallography Open Database's entry 2101846, which PET-MAD relaxed first."], "structure_relaxed_by_PET_MAD": {"cell_angstrom": [[3.565, -9.59, 0.0], [14.683, 0.0, 0.0], [0.0, 0.0, 31.62]], "elements": ["O", "O", "O", "O", "O", "O", "O", "O", "Li", "Li", "Li", "Li", "Ta", "Ta", "Ta", "Ta", "O", "O", "O", "O", "O", "O", "O", "O", "O", "O", "O", "O", "Li", "Li", "Li", "Li", "Ta", "Ta", "Ta", "Ta", "O", "O", "O", "O", "O", "O", "O", "O", "O", "O", "O", "O", "Li", "Li", "Li", "Li", "Ta", "Ta", "Ta", "Ta", "O", "O", "O", "O", "O", "O", "O", "O", "O", "O", "O", "O", "Li", "Li", "Li", "Li", "Ta", "Ta", "Ta", "Ta", "O", "O", "O", "O", "O", "O", "O", "O", "O", "O", "O", "O", "Li", "Li", "Li", "Li", "Ta", "Ta", "Ta", "Ta", "O", "O", "O", "O", "O", "O", "O", "O", "O", "O", "O", "O", "Li", "Li", "Li", "Li", "Ta", "Ta", "Ta", "Ta", "O", "O", "O", "O", "Tl", "Tl", "Tl", "Tl", "Tl", "Tl", "Tl", "Tl", "Tl", "Tl", "Tl", "Tl", "Tl", "Tl", "Tl", "Tl", "Tl", "Tl", "Tl", "Tl", "Tl", "Tl", "Tl", "Tl", "Tl", "Tl", "Tl", "Tl", "Tl", "Tl", "Tl", "Tl", "Tl", "Tl", "Tl", "Tl", "Tl", "Tl", "Tl", "Tl", "Tl", "Tl", "Tl", "Tl", "Tl", "Tl", "Tl", "Tl", "Tl", "Tl", "Tl", "Tl", "Tl", "Tl", "Tl", "Tl", "Tl", "Tl", "Tl", "Tl"], "positions_angstrom": [[2.178, -5.12, 5.5], [0.395, -0.324, 5.5], [10.102, -6.69, 5.5], [8.32, -1.895, 5.5], [11.393, -3.023, 6.428], [13.176, -7.818, 6.428], [5.548, -7.052, 6.429], [3.766, -2.257, 6.429], [11.928, -6.438, 6.149], [10.146, -1.643, 6.149], [5.506, -8.912, 6.149], [3.724, -4.116, 6.149], [9.339, -7.655, 6.781], [7.557, -2.86, 6.781], [15.652, -4.887, 6.781], [13.87, -0.092, 6.781], [7.039, -4.629, 6.499], [8.821, -9.424, 6.499], [14.104, -3.885, 6.499], [15.887, -8.68, 6.499], [8.057, -6.739, 7.792], [6.275, -1.944, 7.792], [13.497, -1.622, 7.793], [15.279, -6.417, 7.793], [3.728, -8.656, 8.012], [1.946, -3.861, 8.012], [8.966, -2.998, 8.012], [10.749, -7.793, 8.012], [15.285, -2.434, 8.211], [17.068, -7.229, 8.211], [8.882, -4.957, 8.21], [7.1, -0.162, 8.21], [12.504, -3.474, 7.727], [14.286, -8.269, 7.727], [6.096, -5.986, 7.727], [4.314, -1.19, 7.727], [12.175, -5.362, 7.999], [10.392, -0.567, 7.999], [4.614, -4.77, 8.0], [6.396, -9.566, 8.0], [11.455, -2.828, 9.244], [13.237, -7.624, 9.244], [5.724, -7.16, 9.244], [3.942, -2.364, 9.244], [7.327, -4.769, 9.415], [9.11, -9.564, 9.415], [14.231, -3.591, 9.415], [16.013, -8.386, 9.415], [7.83, -8.005, 9.463], [6.048, -3.21, 9.463], [14.281, -5.607, 9.463], [12.498, -0.812, 9.463], [5.035, -9.044, 9.463], [3.253, -4.249, 9.463], [11.486, -6.646, 9.463], [9.703, -1.851, 9.463], [2.936, -6.122, 9.662], [1.154, -1.327, 9.662], [10.022, -5.434, 9.662], [8.24, -0.639, 9.662], [3.741, -8.428, 10.789], [1.957, -3.639, 10.787], [9.126, -3.166, 10.784], [10.906, -7.955, 10.792], [12.471, -5.607, 10.874], [10.682, -0.812, 10.866], [4.681, -4.397, 10.869], [6.457, -9.188, 10.865], [11.315, -4.009, 10.701], [13.112, -8.807, 10.701], [4.846, -6.357, 10.704], [3.074, -1.545, 10.691], [8.397, -5.056, 10.869], [6.618, -0.251, 10.868], [14.857, -2.673, 10.867], [16.64, -7.473, 10.869], [8.061, -6.949, 11.113], [6.294, -2.154, 11.122], [13.361, -1.46, 11.111], [15.148, -6.254, 11.118], [7.255, -4.417, 12.345], [9.036, -9.223, 12.337], [14.399, -3.898, 12.339], [16.181, -8.693, 12.343], [2.86, -6.224, 12.362], [1.066, -1.42, 12.365], [9.898, -5.411, 12.36], [8.113, -0.618, 12.37], [16.303, -4.804, 12.3], [14.518, -0.0, 12.297], [9.868, -7.29, 12.28], [8.108, -2.496, 12.258], [13.787, -5.811, 12.544], [12.004, -1.02, 12.549], [7.319, -8.173, 12.555], [5.533, -3.378, 12.532], [11.276, -2.895, 12.547], [13.077, -7.692, 12.551], [5.545, -7.232, 12.567], [3.766, -2.415, 12.504], [12.427, -5.281, 13.931], [10.633, -0.486, 13.946], [4.84, -4.661, 13.932], [6.644, -9.478, 13.938], [8.052, -7.074, 13.791], [6.198, -2.281, 13.829], [13.257, -1.388, 13.8], [15.054, -6.16, 13.815], [8.056, -5.213, 14.043], [6.244, -0.403, 14.047], [14.493, -2.777, 14.024], [16.268, -7.601, 14.045], [4.227, -6.401, 13.575], [2.46, -1.611, 13.545], [10.824, -4.38, 13.562], [12.599, -9.168, 13.568], [3.441, -7.446, 14.827], [1.699, -2.705, 14.78], [9.545, -4.093, 14.815], [11.306, -8.867, 14.806], [18.747, -14.866, 16.543], [16.402, -8.351, 17.548], [21.915, -15.318, 17.584], [17.586, -11.573, 17.446], [19.569, -8.96, 17.297], [21.539, -6.391, 17.328], [20.769, -12.249, 17.471], [22.744, -9.674, 17.409], [24.737, -7.166, 16.913], [23.965, -12.78, 16.536], [25.961, -10.33, 17.589], [13.222, -7.741, 17.546], [27.137, -13.453, 17.51], [14.453, -10.894, 16.921], [15.634, -14.18, 17.505], [16.91, -15.464, 20.414], [14.511, -9.111, 20.39], [16.481, -6.505, 20.392], [15.692, -12.252, 20.34], [17.715, -9.722, 20.433], [19.682, -7.166, 20.42], [18.884, -12.943, 20.323], [20.876, -10.328, 20.439], [22.84, -7.761, 20.227], [22.07, -13.533, 20.5], [24.031, -11.012, 20.341], [25.985, -8.402, 20.405], [25.196, -14.166, 20.33], [27.238, -11.628, 20.511], [28.4, -14.849, 20.421], [19.136, -14.655, 23.362], [16.76, -8.262, 23.362], [22.311, -15.294, 23.362], [17.948, -11.458, 23.362], [19.934, -8.901, 23.362], [21.92, -6.344, 23.362], [21.122, -12.098, 23.362], [23.108, -9.54, 23.362], [25.094, -6.983, 23.362], [24.297, -12.737, 23.362], [26.283, -10.18, 23.362], [13.586, -7.622, 23.362], [27.471, -13.376, 23.362], [14.774, -10.819, 23.362], [15.962, -14.016, 23.362], [17.416, -15.294, 26.12], [15.04, -8.901, 26.12], [17.026, -6.344, 26.12], [16.228, -12.098, 26.12], [18.214, -9.54, 26.12], [20.2, -6.983, 26.12], [19.402, -12.737, 26.12], [21.388, -10.18, 26.12], [23.374, -7.622, 26.12], [22.577, -13.376, 26.12], [24.563, -10.819, 26.12], [26.549, -8.262, 26.12], [25.751, -14.016, 26.12], [27.737, -11.458, 26.12], [28.925, -14.655, 26.12]]}, "structure_relaxed_by_DFT": {"cell_angstrom": [[3.565, -9.59, 0.0], [14.683, 0.0, 0.0], [0.0, 0.0, 31.62]], "elements": ["O", "O", "O", "O", "O", "O", "O", "O", "Li", "Li", "Li", "Li", "Ta", "Ta", "Ta", "Ta", "O", "O", "O", "O", "O", "O", "O", "O", "O", "O", "O", "O", "Li", "Li", "Li", "Li", "Ta", "Ta", "Ta", "Ta", "O", "O", "O", "O", "O", "O", "O", "O", "O", "O", "O", "O", "Li", "Li", "Li", "Li", "Ta", "Ta", "Ta", "Ta", "O", "O", "O", "O", "O", "O", "O", "O", "O", "O", "O", "O", "Li", "Li", "Li", "Li", "Ta", "Ta", "Ta", "Ta", "O", "O", "O", "O", "O", "O", "O", "O", "O", "O", "O", "O", "Li", "Li", "Li", "Li", "Ta", "Ta", "Ta", "Ta", "O", "O", "O", "O", "O", "O", "O", "O", "O", "O", "O", "O", "Li", "Li", "Li", "Li", "Ta", "Ta", "Ta", "Ta", "O", "O", "O", "O", "Tl", "Tl", "Tl", "Tl", "Tl", "Tl", "Tl", "Tl", "Tl", "Tl", "Tl", "Tl", "Tl", "Tl", "Tl", "Tl", "Tl", "Tl", "Tl", "Tl", "Tl", "Tl", "Tl", "Tl", "Tl", "Tl", "Tl", "Tl", "Tl", "Tl", "Tl", "Tl", "Tl", "Tl", "Tl", "Tl", "Tl", "Tl", "Tl", "Tl", "Tl", "Tl", "Tl", "Tl", "Tl", "Tl", "Tl", "Tl", "Tl", "Tl", "Tl", "Tl", "Tl", "Tl", "Tl", "Tl", "Tl", "Tl", "Tl", "Tl"], "positions_angstrom": [[2.178, -5.12, 5.5], [0.395, -0.324, 5.5], [10.102, -6.69, 5.5], [8.32, -1.895, 5.5], [11.393, -3.023, 6.428], [13.176, -7.818, 6.428], [5.548, -7.052, 6.429], [3.766, -2.257, 6.429], [11.928, -6.438, 6.149], [10.146, -1.643, 6.149], [5.506, -8.912, 6.149], [3.724, -4.116, 6.149], [9.339, -7.655, 6.781], [7.557, -2.86, 6.781], [15.652, -4.887, 6.781], [13.87, -0.092, 6.781], [7.039, -4.629, 6.499], [8.821, -9.424, 6.499], [14.104, -3.885, 6.499], [15.887, -8.68, 6.499], [8.057, -6.739, 7.792], [6.275, -1.944, 7.792], [13.497, -1.622, 7.793], [15.279, -6.417, 7.793], [3.728, -8.656, 8.012], [1.946, -3.861, 8.012], [8.966, -2.998, 8.012], [10.749, -7.793, 8.012], [15.285, -2.434, 8.211], [17.068, -7.229, 8.211], [8.882, -4.957, 8.21], [7.1, -0.162, 8.21], [12.504, -3.474, 7.727], [14.286, -8.269, 7.727], [6.096, -5.986, 7.727], [4.314, -1.19, 7.727], [12.175, -5.362, 7.999], [10.392, -0.567, 7.999], [4.614, -4.77, 8.0], [6.396, -9.566, 8.0], [11.455, -2.828, 9.244], [13.237, -7.624, 9.244], [5.724, -7.16, 9.244], [3.942, -2.364, 9.244], [7.327, -4.769, 9.415], [9.11, -9.564, 9.415], [14.231, -3.591, 9.415], [16.013, -8.386, 9.415], [7.83, -8.005, 9.463], [6.048, -3.21, 9.463], [14.281, -5.607, 9.463], [12.498, -0.812, 9.463], [5.035, -9.044, 9.463], [3.253, -4.249, 9.463], [11.486, -6.646, 9.463], [9.703, -1.851, 9.463], [2.936, -6.122, 9.662], [1.154, -1.327, 9.662], [10.022, -5.434, 9.662], [8.24, -0.639, 9.662], [3.742, -8.428, 10.77], [1.96, -3.631, 10.767], [9.149, -3.161, 10.773], [10.928, -7.952, 10.778], [12.511, -5.588, 10.779], [10.718, -0.806, 10.797], [4.681, -4.388, 10.827], [6.457, -9.182, 10.824], [11.331, -4.01, 10.732], [13.125, -8.822, 10.704], [4.841, -6.361, 10.719], [3.064, -1.553, 10.702], [8.413, -5.026, 10.893], [6.63, -0.232, 10.894], [14.826, -2.65, 10.872], [16.618, -7.452, 10.875], [8.016, -6.925, 11.059], [6.237, -2.131, 11.057], [13.376, -1.421, 11.078], [15.179, -6.206, 11.06], [7.176, -4.448, 12.291], [8.955, -9.252, 12.284], [14.354, -3.864, 12.312], [16.138, -8.658, 12.316], [2.886, -6.235, 12.34], [1.081, -1.432, 12.339], [9.852, -5.364, 12.434], [8.076, -0.582, 12.438], [16.271, -4.842, 12.29], [14.471, -0.042, 12.301], [9.966, -7.258, 12.951], [8.194, -2.474, 13.045], [13.733, -5.783, 12.504], [11.937, -0.983, 12.543], [7.32, -8.114, 12.49], [5.535, -3.325, 12.468], [11.408, -2.926, 12.499], [13.226, -7.736, 12.418], [5.553, -7.171, 12.543], [3.773, -2.366, 12.508], [12.283, -5.436, 13.682], [10.507, -0.568, 13.773], [4.767, -4.574, 13.871], [6.552, -9.387, 13.873], [8.097, -7.059, 13.75], [6.291, -2.268, 13.764], [13.269, -1.252, 13.748], [15.073, -6.04, 13.738], [7.993, -5.163, 13.916], [6.212, -0.356, 13.92], [14.464, -2.676, 13.996], [16.253, -7.506, 14.014], [4.239, -6.351, 13.58], [2.456, -1.561, 13.549], [10.728, -4.216, 13.631], [12.511, -8.966, 13.588], [3.414, -7.363, 14.834], [1.651, -2.604, 14.794], [9.144, -3.599, 14.342], [10.918, -8.343, 14.268], [18.846, -14.677, 16.394], [16.399, -8.217, 17.359], [22.014, -15.242, 17.431], [17.659, -11.524, 17.214], [19.573, -8.875, 17.056], [21.562, -6.374, 16.567], [20.865, -12.133, 17.396], [22.762, -9.561, 16.634], [24.871, -7.012, 16.727], [24.027, -12.669, 16.383], [26.036, -10.125, 17.286], [13.391, -7.761, 16.346], [27.157, -13.392, 17.175], [14.491, -10.833, 16.573], [15.599, -13.882, 16.451], [16.564, -15.556, 19.029], [14.098, -9.086, 19.71], [16.109, -6.516, 20.148], [15.38, -12.392, 19.669], [17.33, -9.808, 20.146], [19.434, -7.204, 20.164], [18.564, -13.057, 20.076], [20.618, -10.293, 20.162], [22.578, -7.795, 19.436], [21.866, -13.525, 20.267], [23.778, -10.983, 19.709], [25.703, -8.386, 20.158], [24.982, -14.261, 19.689], [26.937, -11.677, 20.19], [28.198, -14.909, 20.167], [18.504, -14.806, 22.939], [16.128, -8.412, 22.939], [21.679, -15.445, 22.939], [17.316, -11.609, 22.939], [19.302, -9.052, 22.939], [21.288, -6.494, 22.939], [20.49, -12.248, 22.939], [22.476, -9.691, 22.939], [24.462, -7.134, 22.939], [23.665, -12.888, 22.939], [25.651, -10.33, 22.939], [12.954, -7.773, 22.939], [26.839, -13.527, 22.939], [14.142, -10.97, 22.939], [15.33, -14.166, 22.939], [16.784, -15.445, 25.698], [14.408, -9.052, 25.698], [16.394, -6.494, 25.698], [15.596, -12.248, 25.698], [17.582, -9.691, 25.698], [19.568, -7.134, 25.698], [18.77, -12.888, 25.698], [20.756, -10.33, 25.698], [22.742, -7.773, 25.698], [21.945, -13.527, 25.698], [23.931, -10.97, 25.698], [25.917, -8.412, 25.698], [25.119, -14.166, 25.698], [27.105, -11.609, 25.698], [28.293, -14.806, 25.698]]}, "notes_on_the_results": {"warnings": ["In every placing that PET-MAD tried, some atom left its layer, so this interface is not abrupt."]}, "run_times": ["search of a film's placings with PET-MAD (180 atoms): 193 s on 16 vCPUs (AMD EPYC).", "r²SCAN+rVV10 relaxation of a slab, 6 runs (60 to 180 atoms): 47 to 3,462 s each on 16 vCPUs (AMD EPYC, Intel Xeon).", "r²SCAN+rVV10 levels of a slab (180 atoms): 135 s on 16 vCPUs (AMD EPYC)."]}